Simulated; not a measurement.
{"formula": "Zr4CoRu3", "space_group": "P4/mmm", "property": "magnetocrystalline anisotropy and orbital moments", "method": {"name": "r²SCAN with spin–orbit coupling, in the projected form, by second variation, summed by tetrahedra", "program": "dft", "known_error": "On 20 ferromagnetic metals in our tests, given their measured structures and orders, it had the measured easy direction for 16 and the anisotropy constant within a factor of two for 10, but another order can reverse its sign. r²SCAN has no unique form for spins that can tilt. On 60 random magnets with small cells, in the DFT code but with smearing, older PAW data and coarser k-meshes, the spin–orbit part in its multicollinear form, which we trust less, differed from the projected form's by a median of 21%, and had the other sign for 6. In the projected form, second variation came within 10% of self-consistent runs for 56 of the 58 of those that had both."}, "notes": ["The anisotropy is for 0 K, and includes the dipolar energy. We haven't tested the orbital moments against measurements.", "An element's sites are numbered as they come in the structure.", "The remaining notes are on the crystal's structure and ground state.", "r²SCAN puts the magnetic metals Cr, Fe and Co too low in energy beside many of their compounds, so one that has been made can seem unstable, most of all where that element is among its competing phases.", "r²SCAN can give a metal moments that are too large, or that the real one lacks, and can choose the wrong order."], "structure": {"cell": {"a": 3.242, "c": 13.048}, "sites": [["Zr", "2g", 0, 0, 0.1227], ["Zr", "2g", 0, 0, 0.3742], ["Co", "1c", 0.5, 0.5, 0], ["Ru", "1d", 0.5, 0.5, 0.5], ["Ru", "2h", 0.5, 0.5, 0.2493]], "relaxed_in": "r²SCAN", "starting_structure": "a calculated one from the Alexandria database"}, "values": {"anisotropy_constant_MJ_per_m3": 0.01, "anisotropy_energy_meV_per_magnetic_atom": 0.0088, "easy_axis": "c", "direction_is_clear_of_the_k_point_error": true, "spin_magnetisation_T": 0.11, "orbital_moments_μB": {"spins along c": {"Zr1": -0.006, "Co": 0.056, "Ru1": 0.0, "Ru2": -0.001}, "spins along a": {"Zr1": -0.005, "Co": 0.056, "Ru1": 0.002, "Ru2": 0.003}}}, "ground_state": {"method": "r²SCAN", "program": "dft", "energy_above_hull_meV_per_atom": 7, "magnetic_order": "ferromagnetic"}, "notes_on_the_results": {"notes": ["Spin–orbit coupling is added to the collinear state by second variation. In r²SCAN the spin moments within atomic spheres are Zr1 −0.08, Co 1.60, Ru1 0.04, Ru2 0.05 μB.", "The easy axis is c. Spins at right angles to it, along a, cost 0.0088 meV per magnetic atom more, so K = 0.0103 MJ/m³, to within about 0.0051 from the k-points and how they are summed.", "In meV per magnetic atom, the energy along a less that along c is made of +0.0226 from spin–orbit coupling in second variation with smearing, −0.0005 from removing the smearing and −0.0133 from the dipolar fields between the atoms (without a sample's shape). Half the change in each element's spin–orbit energy is Zr +0.0268, Co −0.0220, Ru +0.0177. That splits what two elements cause together equally between them, and would add up to the first part if second order were exact.", "Orbital moments are means over a site's atoms, projected on orthogonalised (Löwdin) atomic orbitals, in second variation, and positive where parallel to the atom's spin.", "The anisotropy field 2|K|/M would be 0.244 T and the hardness 1.08, but no field, magnetic hardness or energy product is given as a value where μ₀M is under 0.2 T.", "The dipolar part is summed over the spin density of the run without spin–orbit coupling. It leaves out each atom's field on itself, taking an atom to be all the points that lie nearest to it. With touching spheres as the atoms, it would be −0.0129 meV per magnetic atom, in place of −0.0133.", "In its projected form, r²SCAN sees the spin density only along the direction that is being tested, so a tilt of the spins away from that direction has no exchange field.", "The finest k-mesh has 2,304 points. The directions' energies are summed on it by tetrahedra, which have no smearing but converge more slowly with the k-mesh. The density, the spin and orbital moments and the elements' shares have a Gaussian smearing of 0.1 eV. The PAW data and the cutoff, of 561 eV, are the defaults of the DFT code."]}, "run_times": {"this_property": ["r²SCAN single point (8 atoms, 288 k-points, spin-polarised): 51 s on 4 vCPUs (Intel Xeon).", "NumPy and SciPy, dipolar sum over the spin density: 9 s on 4 vCPUs (Intel Xeon).", "r²SCAN single point with force-theorem magnetic anisotropy, continued from the converged state (8 atoms, 288 k-points, 2,304-point k-mesh for the non-self-consistent bands, spin-polarised): 5.3 min on 4 vCPUs (Intel Xeon).", "Together these used 25 vCPU-minutes."]}}